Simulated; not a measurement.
{"material": "amorphous Si₇₀Ba₃₀ oxide", "family": "silicate glasses and oxynitrides", "design": {"base": "Si", "second": "Ba", "second_percent": 30, "third": null, "third_percent": 0, "fourth": null, "fourth_percent": 0, "nitrogen": 0}, "nominal_atomic_percent": {"Ba": 11.11, "O": 62.96, "Si": 25.93}, "method": "One cell of this glass, which learned potentials quenched from the melt and DFT then relaxed. One cell's values scatter about the glass's. Springs kept the hot anions from pairing. So fast a quench leaves more disorder than a real glass has, and the composition may really crystallise or unmix. VASP then calculated the cells in r²SCAN+rVV10 at one k-point, without spin. A cell counts as relaxed if no force is over 0.15 eV/Å. A learned potential proposes how the ions follow a strain or a field, and directions in which it slides are pinned. That can leave one cell's modulus a fifth too high. The moduli are Voigt's averages, an upper bound. Neighbours are counted within 1.32 times the cation's usual distance to its three nearest anions, and their means are over the cations. The mean bond length averages each kind of bond's median. The formation energy is from the elements' crystals and molecules, whose runs had their own cutoff and k-meshes, with no correction. The electrons' responses are plain r²SCAN's. The spectrum is of independent electrons on a finer mesh, with the empty bands raised by HSE06's shift. Tauc's line is fitted where α is 30,000 to 200,000 per cm, and no gap is given where it ends well below the cells' lowest transitions. The index is at 633 nm, from ε∞ in a finite field, with that spectrum's dispersion.", "check_against_measurements": {"summary": "Against measurements on dense films and bulk glasses of oxides and oxynitrides, this method's mean error, and its root-mean-square error in a change, were: density 1% low and 5% (45 cases); Young's modulus 18% low and 21% (29 cases); index 1% high and 3% (34 cases); dielectric constant κ 3% low and 37% (76 cases); Tauc gap 13% low and 23% (31 cases, and 1 with no value). Over amorphous materials of all sorts, they were 1% high and 2% for 50 bond lengths, and 1% high and 13% for 53 coordination numbers. No formation energy or thermal conductivity was compared.", "properties": {"density": {"bar": "met", "least_change_taken_as_resolved": "12%"}, "Young's modulus": {"bar": "missed, with an error in a change of 21% (23% among films), against a bar of 11% and 64% for predicting no change", "least_change_taken_as_resolved": "26%"}, "refractive index": {"bar": "missed, with an error in a change of 4.1% among films, against a bar of 3.5% and 19% for predicting no change", "least_change_taken_as_resolved": "7%"}, "dielectric constant κ": {"bar": "missed, with an error in a change of 37% (45% among films), against a bar of 15% and 90% for predicting no change", "least_change_taken_as_resolved": "57%"}, "Tauc gap": {"bar": "missed, with an error in a change of 23%, against a bar of 9% and 39% for predicting no change", "least_change_taken_as_resolved": "26%"}, "mean bond length": {"bar": "missed, with an error in a change of 2.7% among films, against a bar of 2% and 22% for predicting no change", "least_change_taken_as_resolved": "4%"}, "mean coordination number": {"bar": "missed, with an error in a change of 13% (15% among films), against a bar of 10% and 69% for predicting no change", "least_change_taken_as_resolved": "17%"}}}, "atoms_in_the_cell": {"Ba": 11, "O": 63, "Si": 26}, "density_g_per_cm3": 3.439, "youngs_modulus_gpa": 56.157, "mean_coordination": 4.919, "mean_bond_length_angstrom": 2.116, "formation_energy_ev_per_atom": -3.087, "static_dielectric_constant": 7.4, "refractive_index": 1.602, "tauc_gap_ev": 5.5, "bulk_modulus_gpa": 37.17, "shear_modulus_gpa": 22.495, "electronic_dielectric_constant": 2.525, "hse06_gap_between_levels_at_gamma_ev": 4.252, "failures": [], "structure_from_the_learned_potential": {"cubic_cell_side_angstrom": 11.683, "positions_angstrom": {"Ba": [[8.399, 11.015, 5.568], [0.214, 6.856, 9.534], [5.379, 5.264, 1.886], [0.55, 10.629, 9.286], [2.704, 1.053, 5.286], [3.441, 4.43, 9.623], [7.952, 2.355, 0.129], [9.873, 3.123, 8.43], [10.989, 2.485, 3.448], [3.114, 2.393, 1.539], [5.794, 5.987, 5.687]], "O": [[11.115, 11.213, 11.626], [6.364, 2.644, 2.196], [2.472, 0.229, 7.721], [5.444, 7.672, 3.644], [7.621, 0.501, 3.435], [11.425, 9.779, 5.488], [5.452, 8.056, 8.069], [10.376, 9.011, 10.461], [0.73, 4.284, 9.792], [5.524, 4.906, 8.155], [0.769, 9.773, 2.969], [3.526, 11.191, 10.081], [2.104, 6.377, 0.154], [2.714, 8.509, 1.609], [9.979, 7.938, 2.279], [5.581, 2.288, 8.174], [6.471, 7.953, 1.178], [7.611, 9.583, 8.53], [6.763, 7.737, 10.285], [10.109, 5.586, 7.875], [1.072, 7.75, 6.504], [2.102, 5.824, 5.008], [8.943, 1.672, 6.132], [8.812, 3.702, 4.633], [2.992, 6.912, 8.871], [8.998, 9.948, 1.031], [10.02, 10.382, 3.444], [4.208, 3.896, 0.106], [3.656, 7.503, 6.396], [11.255, 7.365, 4.468], [7.538, 3.429, 9.458], [0.389, 6.468, 2.086], [5.108, 11.419, 8.001], [7.855, 7.075, 7.869], [4.351, 0.006, 0.907], [2.541, 5.081, 2.471], [10.096, 3.855, 11.0], [6.515, 2.304, 4.916], [0.253, 1.948, 11.001], [10.075, 1.595, 1.252], [10.12, 7.987, 6.839], [7.452, 3.754, 6.858], [10.02, 5.444, 3.303], [1.813, 3.254, 4.246], [8.721, 11.114, 10.501], [7.559, 0.485, 8.449], [3.267, 9.469, 8.107], [5.698, 10.053, 2.42], [4.931, 0.788, 3.383], [5.763, 0.748, 10.392], [4.296, 7.707, 11.411], [4.252, 4.418, 4.265], [7.319, 5.578, 3.492], [0.748, 4.154, 0.781], [1.788, 8.769, 10.761], [0.315, 0.348, 4.467], [3.213, 10.621, 3.134], [9.875, 11.012, 8.063], [8.736, 6.171, 5.587], [2.442, 8.353, 4.272], [7.826, 8.98, 3.271], [0.928, 1.041, 1.691], [5.658, 9.926, 11.155]], "Si": [[8.66, 5.27, 4.207], [11.431, 1.016, 0.631], [2.324, 7.33, 5.507], [4.596, 11.17, 2.466], [8.541, 10.902, 8.893], [7.905, 2.762, 5.638], [2.689, 4.593, 4.086], [5.791, 8.336, 11.438], [3.579, 11.026, 8.419], [9.201, 9.334, 2.485], [6.316, 8.573, 2.721], [6.524, 3.691, 8.258], [2.687, 7.943, 0.054], [4.812, 11.286, 11.076], [11.545, 10.582, 4.047], [10.83, 6.812, 3.02], [6.939, 8.115, 8.712], [6.025, 0.858, 8.756], [9.218, 6.611, 7.087], [11.663, 3.602, 11.041], [2.298, 9.265, 2.953], [3.811, 7.925, 8.001], [6.484, 1.599, 3.395], [11.347, 8.211, 5.823], [9.827, 10.205, 11.342], [1.447, 5.502, 1.354]]}}, "structure_relaxed_by_dft": {"cubic_cell_side_angstrom": 11.619, "positions_angstrom": {"Ba": [[8.358, 10.967, 5.533], [0.162, 6.803, 9.508], [5.314, 5.233, 1.833], [0.542, 10.561, 9.224], [2.72, 1.042, 5.257], [3.385, 4.383, 9.511], [7.905, 2.345, 0.2], [9.829, 3.087, 8.409], [10.895, 2.475, 3.47], [3.102, 2.357, 1.564], [5.773, 5.968, 5.658]], "O": [[11.053, 11.106, 11.595], [6.272, 2.69, 2.236], [2.438, 0.287, 7.72], [5.37, 7.674, 3.691], [7.603, 0.537, 3.347], [11.376, 9.731, 5.444], [5.395, 8.052, 8.083], [10.259, 8.946, 10.382], [0.697, 4.223, 9.724], [5.518, 4.934, 8.13], [0.768, 9.711, 2.932], [3.519, 11.126, 10.05], [2.127, 6.314, 0.131], [2.739, 8.446, 1.585], [9.939, 7.919, 2.234], [5.542, 2.306, 8.122], [6.439, 7.882, 1.206], [7.574, 9.54, 8.482], [6.785, 7.67, 10.245], [10.039, 5.545, 7.812], [1.053, 7.693, 6.486], [2.091, 5.748, 5.036], [8.991, 1.708, 6.039], [8.645, 3.699, 4.505], [2.934, 6.87, 8.843], [8.877, 9.901, 1.014], [9.969, 10.356, 3.409], [4.107, 3.866, 0.084], [3.643, 7.46, 6.381], [11.197, 7.309, 4.432], [7.497, 3.407, 9.443], [0.413, 6.449, 2.041], [5.074, 11.362, 7.954], [7.773, 7.04, 7.769], [4.354, 0.005, 0.915], [2.542, 5.058, 2.482], [10.027, 3.84, 11.001], [6.474, 2.216, 4.958], [0.233, 1.903, 10.944], [10.031, 1.561, 1.284], [10.029, 7.957, 6.773], [7.446, 3.731, 6.844], [9.974, 5.407, 3.235], [1.798, 3.211, 4.219], [8.681, 11.105, 10.427], [7.529, 0.502, 8.339], [3.198, 9.437, 8.053], [5.704, 10.0, 2.413], [4.905, 0.774, 3.399], [5.767, 0.749, 10.331], [4.299, 7.66, 11.316], [4.254, 4.365, 4.264], [7.288, 5.682, 3.352], [0.762, 4.103, 0.789], [1.76, 8.717, 10.699], [0.34, 0.365, 4.45], [3.212, 10.538, 3.136], [9.839, 10.96, 7.985], [8.672, 6.125, 5.515], [2.419, 8.258, 4.234], [7.797, 8.917, 3.3], [0.961, 0.988, 1.693], [5.677, 9.867, 11.1]], "Si": [[8.586, 5.275, 4.105], [11.38, 0.97, 0.653], [2.31, 7.27, 5.496], [4.588, 11.097, 2.469], [8.506, 10.859, 8.824], [7.875, 2.753, 5.605], [2.688, 4.545, 4.086], [5.799, 8.275, 11.386], [3.545, 10.985, 8.387], [9.139, 9.303, 2.468], [6.286, 8.511, 2.745], [6.5, 3.699, 8.235], [2.692, 7.885, 0.028], [4.819, 11.221, 11.022], [11.498, 10.543, 4.008], [10.783, 6.784, 2.969], [6.903, 8.071, 8.671], [5.999, 0.874, 8.691], [9.147, 6.568, 7.015], [11.593, 3.557, 11.0], [2.293, 9.189, 2.926], [3.762, 7.893, 7.983], [6.432, 1.605, 3.398], [11.281, 8.168, 5.783], [9.742, 10.147, 11.279], [1.469, 5.456, 1.339]]}}, "run_times": ["melt and quench on the learned potential PET-MAD-S 1.6 (with VASP's single points, to correct its pressure), 6 runs (100 to 102 atoms): 6,418 to 8,097 s each on 4 vCPUs (AMD EPYC).", "r²SCAN+rVV10 relaxation in VASP, 6 runs (100 to 102 atoms): 406 to 955 s each on 16 vCPUs (AMD EPYC, Intel Xeon).", "r²SCAN response to a field in VASP, 4 runs (100 atoms): 1,540 to 2,280 s each on 16 vCPUs (AMD EPYC).", "r²SCAN+rVV10 force constants in VASP, 4 runs (100 atoms): 793 to 1,012 s each on 16 vCPUs (AMD EPYC).", "r²SCAN+rVV10 elastic constants in VASP, 6 runs (100 to 102 atoms): 1,053 to 1,857 s each on 16 vCPUs (AMD EPYC).", "HSE06 levels in VASP, 4 runs (100 atoms): 206 to 255 s each on 16 vCPUs (AMD EPYC, Intel Xeon).", "r²SCAN optical spectrum in VASP, 4 runs (100 atoms): 782 to 1,418 s each on 16 vCPUs (AMD EPYC)."]}